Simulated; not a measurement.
{"molecule": "ZrCl(OH)", "what": "The cross section and rate for the ionisation of chloro(hydroxo)zirconium by electrons, with its polarisability, in the gas", "formula": "HClOZr", "ligands": {"OH": "hydroxo"}, "about": "Each species is calculated as one molecule in vacuum, in its lowest form found. Molecules are chosen to fill series, and some have never been made.", "series": ["The ions of MCl(OH), in the gas", "The ions of Zr(OH)X, in the gas", "The ions of ZrClX, in the gas", "The ions of ZrClₙ(OH), in the gas", "The ions of ZrCl₂₋ₙ(OH)ₙ, in the gas", "The ions of ZrCl(OH)ₙ, in the gas"], "method": {"structure": "The lowest form found of the neutral, a triplet, from starts that the learned potential OrbMol-v2 proposed. It was relaxed in ωB97X-D3(BJ), in PySCF.", "cross_section": "The binary-encounter-Bethe (BEB) model of Kim and Rudd (Phys. Rev. A 50, 3954), a formula with no fitted constant, on the binding and kinetic energies of Hartree–Fock orbitals from PySCF 2.15.1. Those are in def2-TZVP. The level with the largest share (100%) of the orbital that ωB97X-D3(BJ)'s ion lacks is moved to ωB97M-V's vertical ionisation energy, as is any that lies above that, and the others keep Hartree–Fock's energies, which are often too deep. The rates depend strongly on those levels, so they're rougher than the peak. It's the total over all the ions that a collision gives, but leaves out excitation followed by autoionisation. Orbitals of like energies are listed together. Atoms beyond Ne have that basis uncontracted, and SBKJC core potentials, after Huo and Kim (Chem. Phys. Lett. 319, 576). Ionisation from those cores is left out.", "on_G₀W₀'s_levels": "The same sum, on ωB97X-D3(BJ)'s orbitals in that basis, with their binding energies from PySCF's G₀W₀ (density-fitted, by analytic continuation), and with no level moved. Each estimates a band of the photoelectron spectrum, without spin–orbit coupling, though beyond about 20 eV a real band often breaks up into satellites. Levels that DFT puts deeper than 40 eV only keep DFT's energies, and are marked so. A level's make-up is Löwdin's, in the free atoms' orbitals. Each spin has levels of its own, which only roughly stand for the ion's multiplets.", "dipole_and_polarisability": "ωB97M-V without its VV10 term, in PySCF, with all electrons in x2c-TZVPPall and diffuse functions. The polarisability is the electronic part alone, from the dipole in small static fields."}, "checks_against_measurements": ["On 1 measured peak cross section of a transition metal's compound, BEB on Hartree–Fock's levels is off by 0.30 Å² (2.0%), but that is too few to judge. BEB on G₀W₀'s levels is off by 9.7%.", "The rates, and the cross sections away from the peak, aren't checked.", "On 23 measured first photoelectron bands of transition metals' compounds (mostly closed shells), G₀W₀ is off by a mean of 0.25 eV (2.6%) and at most 0.7 eV, which passes the limit of 5% that was set beforehand. Their deeper levels aren't checked.", "On 16 measured polarisabilities (of hydrides, halides, three metallocenes and OsO4), ωB97M-V is off by a mean of 0.31 Å³ (3.6%), which passes the limit of 6% that was set beforehand, as do its trends. It had no case like this one, so this counts as unchecked."], "doubts": ["Some of these results are doubtful; see the notes after them."], "vertical_ionisation_energy_eV": {"ωB97M-V": 6.86, "PBE0-D3(BJ)": 7.01, "r²SCAN-D4": 7.05, "B2GP-PLYP-D3(BJ)": 6.96, "CCSD(T)": 7.03}, "Hartree–Fock_orbitals_[binding_eV,kinetic_eV,electrons]": [[7.2, 17.3, 1, "moved to the ionisation energy"], [9.0, 38.3, 1], [12.1, 22.4, 4], [12.9, 27.5, 2], [13.9, 55.0, 4], [18.6, 54.7, 2], [28.2, 16.0, 2], [34.8, 73.0, 2], [40.0, 41.7, 2], [42.1, 41.0, 3], [42.7, 41.4, 1], [67.9, 27.7, 1], [69.4, 27.5, 1], [559.2, 794.4, 2]], "BEB_cross_section_Å²": {"8 eV": 0.273, "10 eV": 0.807, "12 eV": 1.33, "15 eV": 2.74, "20 eV": 5.01, "30 eV": 7.71, "50 eV": 9.64, "70 eV": 9.97, "100 eV": 9.58, "200 eV": 7.54, "500 eV": 4.42, "1000 eV": 2.68}, "its_peak": {"eV": 68, "Å²": 9.97}, "BEB_rate_coefficient_for_Maxwellian_electrons_m³_per_s": {"kT = 2 eV": {"value": 9.2e-16, "with_the_methods'_highest_and_lowest_ionisation_energies": [8.2e-16, 9.2e-16]}, "kT = 3 eV": {"value": 4.6e-15, "with_the_methods'_highest_and_lowest_ionisation_energies": [4.3e-15, 4.6e-15]}, "kT = 5 eV": {"value": 2.1e-14, "with_the_methods'_highest_and_lowest_ionisation_energies": [2e-14, 2.1e-14]}, "kT = 10 eV": {"value": 8.5e-14, "with_the_methods'_highest_and_lowest_ionisation_energies": [8.3e-14, 8.5e-14]}}, "on_G₀W₀'s_levels": {"G₀W₀_levels_[binding_eV,kinetic_eV,electrons,make-up]": [[7.0, 18.9, 1, "60% Zr 5s, 35% Zr 4d"], [7.3, 37.7, 1, "92% Zr 4d"], [11.5, 23.5, 4, "90% Cl 3p"], [12.1, 31.8, 2, "76% Cl 3p"], [12.5, 53.1, 4, "78% O 2p"], [17.0, 56.2, 2, "67% O 2p"], [23.8, 16.0, 2, "90% Cl 3s"], [30.1, 74.7, 2, "70% O 2s"], [36.5, 41.4, 2, "100% Zr 4p"], [37.6, 40.7, 4, "96% Zr 4p"], [60.7, 27.8, 2, "99% Zr 4s", "DFT's"], [523.0, 793.8, 2, "100% O 1s", "DFT's"]], "BEB_cross_section_Å²": {"8 eV": 0.293, "10 eV": 0.962, "12 eV": 1.64, "15 eV": 3.48, "20 eV": 6.0, "30 eV": 8.95, "50 eV": 11.1, "70 eV": 11.4, "100 eV": 10.9, "200 eV": 8.48, "500 eV": 4.93, "1000 eV": 2.98}, "its_peak": {"eV": 67, "Å²": 11.4}, "BEB_rate_coefficient_for_Maxwellian_electrons_m³_per_s": {"kT = 2 eV": 1.1e-15, "kT = 3 eV": 5.6e-15, "kT = 5 eV": 2.5e-14, "kT = 10 eV": 1e-13}, "agreement": "Its first level, at 7.02 eV, is 2% above ωB97M-V's vertical ionisation energy. Its peak is 14% above that on Hartree–Fock's levels, and its rate at kT = 3 eV is 21% above theirs."}, "in_ωB97M-V": {"dipole_moment_D": 2.88, "mean_polarisability_Å³": 13.7}, "atoms_in_ωB97X-D3(BJ)_Å": "Zr 0.000 0.000 0.000; Cl -2.183 0.546 -0.773; O 1.301 -1.403 0.191; H 1.742 -2.250 0.161", "notes_on_the_results": {"doubts": ["The singlet of ZrCl(OH) lies too close to its triplet to be sure of its spin.", "The lowest state of ZrCl(OH)⁺ at the neutral's structure differs from the neutral's by more than one electron's orbital, so a spectrum's first strong band may be another's."]}, "run_times": ["ωB97X-D3(BJ) relaxations of a neutral species, with its vibrations, and its single points in four functionals and with spin–orbit coupling, and its ions at that structure, its Hartree–Fock orbitals and its dipole in small fields, in PySCF (4 atoms): 515 s on 4 vCPUs (AMD EPYC).", "ωB97X-D3(BJ) single points of a neutral and its cation, with the neutral's Hartree–Fock orbitals and G0W0 levels, in PySCF (4 atoms): 33 s on 4 vCPUs (Intel Xeon)."]}